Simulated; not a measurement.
{"formula": "SrMg2Ge", "space_group": "P4/nmm", "property": "optical response and colour of a metal", "method": {"name": "r²SCAN", "program": "dft", "known_error": "In our tests on 21 metals, its reflectance near 633 nm missed the measured one by 4 percentage points in the median, but by 19 to 28 in copper, TiN and AuAl₂, and in an earlier test by 38 in VN."}, "notes": ["The spectrum is that of independent particles, without local fields or spin–orbit coupling. The free electrons' damping isn't calculated, but taken as 0.1 eV. The transitions between bands are smeared by 0.1 eV, and their lifetimes, which would smooth peaks and dips, are left out.", "A reflectance is a flat surface's at normal incidence, and the colour is that of its mirror reflection in daylight. They and ε are means over polarisations. The film is free-standing and has that mean ε, and the sunlight is AM1.5G. The sphere is far smaller than the wavelength, and a value for a range is a mean over photon energy. The dip is the lowest clear local minimum from 390 to 750 nm, and its place is only rough.", "The lowest plasmon is taken as the first energy at which ε₁ rises through zero with an ε₂ under 2, or under 5 if that zero is sharp. The strongest peak of energy loss can lie far higher. Over 8 eV ε₁ often grazes zero, so the plasmon can be many eV wide, and another zero could have counted. Its energy hasn't been tested against measurement."], "values": {"unscreened_plasma_energy_of_free_electrons_eV": 3.01, "least_unscreened_plasma_energy_over_polarisations_eV": 0.85, "polarisation_of_plasmon_and_onset": "across c", "lowest_plasmon_eV": 11.89, "interband_onset_eV": null, "reflectance_percent": {"450 nm": 56, "550 nm": 53, "633 nm": 44, "650 nm": 43}, "permittivity_at_633_nm": {"ε1": 12, "ε2": 22}, "dip_in_reflectance": {"wavelength_nm": 740, "reflectance_percent": 41}, "interband_ε2": {"0.5 eV": 11, "0.75 eV": 15, "1 eV": 12, "1.25 eV": 17, "1.5 eV": 14, "2 eV": 23, "3 eV": 10, "5 eV": 4.3}, "colour_CIELAB": {"L*": 77, "a*": -7, "b*": -4, "C*": 8}, "sunlight_absorbed_by_an_opaque_piece_percent": 49, "daylight_through_a_10_nm_film_percent": 17, "width_of_hyperbolic_range_eV": 0.17, "absorption_of_a_small_sphere_in_water_um2_per_um3": {"400 to 700 nm": 12, "700 to 1350 nm": 7.4}, "mean_interband_ε2_from_800_to_2500_nm": 15}, "structure": {"origin_choice": 2, "cell": {"a": 4.461, "c": 10.593}, "sites": [["Sr", "2c", 0.25, 0.25, 0.2518], ["Mg", "2a", 0.75, 0.25, 0], ["Mg", "2c", 0.25, 0.25, 0.5731], ["Ge", "2c", 0.25, 0.25, 0.8427]], "relaxed_in": "r²SCAN", "starting_structure": "a calculated one from the Alexandria database"}, "ground_state": {"method": "r²SCAN", "program": "dft", "energy_above_hull_meV_per_atom": 79, "magnetic_order": "none"}, "notes_on_the_results": {"notes": ["The free electrons' plasma energy is 3.01 eV (3.6 across c and 0.8 along c). The plasmon is given for light polarised across c, where the crystal conducts best. That polarisation's ε₁ first rises through zero at 1.10 eV, but with an ε₂ of 14 that is too damped to count as a plasmon. The lowest zero that is sharp, or has little loss, is the plasmon at 11.89 eV.", "Up to 8 eV, the mean ε₂ of the transitions between bands has local peaks of 19 at 1.3 eV and 28 at 2.2 eV. For light polarised across c, the ε₂ of the transitions between bands is already over 1 at 0.3 eV, the lowest energy that is looked at, so no onset is given. A clear window, in which it stays under 1 just above the plasmon, is looked for only where the plasmon lies under 5 eV.", "At 633 nm, by axis, ε is 7.5 + 9.1i across c and 22 + 47i along c. Depending on the polarisation, it reflects 35% across c and 63% along c, a contrast of 28 points.", "Between 0.5 and 5 eV, a small sphere of it in water absorbs with its most prominent peak at 1.56 eV, where its cross-section for each volume is 10 μm² per μm³ and ε is 1.1 + 9.3i for the polarisation that absorbs most. By 5 eV that cross-section has risen further, to 117. The sphere's plasmon needs ε₁ near −3.5 and a small ε₂.", "From 0.3 eV, the lowest energy that is looked at, to 0.47 eV the crystal is hyperbolic: ε₁ is negative for one polarisation and positive for another, and in both larger in size than ε₂. The loss matters least at 0.30 eV, where ε is −102 + 47i across c and 20 + 2.8i along c. Its upper end is set by the negative ε₁, and just beyond it ε is −24 + 26i across c."]}, "run_times": {"this_property": ["r²SCAN single point with independent-particle optics (8 atoms, 294 k-points, 147-point k-mesh for the optics, 115 bands, k·p interpolation between the k-points): 71 s on 4 vCPUs (AMD EPYC)."]}}